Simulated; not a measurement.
{"formula": "Rb2K2OI2", "space_group": "I4/mmm", "property": "point defect", "of": {"defect": "I vacancy"}, "method": {"name": "HSE06 supercell at one k-point, with the atoms held where r²SCAN+rVV10 left them after a search in PBEsol, and corrected for its size", "program": "VASP 6.6.1, with our DFT code for the band gap and the permittivities, and pydefect 0.10.1 for the correction", "known_error": "Seven anion vacancies' levels were 0.5 eV from measured ones on average."}, "notes": ["Charges from +1 to −1 were calculated, in a supercell of 56 atoms whose images lie 10.6 Å apart. There, at one mean-value k-point, away from Γ, VASP relaxed six defect structures with PBEsol, and then, with r²SCAN+rVV10, the best at each charge that the defect held. A relaxation stops, often at its first step in the second functional, once it is predicted to gain under 4 meV more in the first or 8 meV in the second, and that gain is counted. One that runs out of steps may have up to 50 meV left. The size correction (after Kumagai and Oba) uses a static permittivity of 5.6 to 6.0 by axis.", "VASP then ran HSE06 on three of the defect's structures and on the perfect cell, with the atoms held. Those are the states that were stable in r²SCAN or might become so, and the hybrid hasn't tested any other charge. The valence-band top is the perfect cell's highest level, moved by r²SCAN's step from its k-point to the true top, and the gap of 2.4 eV is HSE06's by our DFT code. These values leave out spin–orbit coupling, which hardly changes the ground state's gap.", "The remaining notes are on the crystal's structure and ground state.", "The gap in r²SCAN+rVV10 is typically 20 to 30% too narrow, by our tests."], "caution": "Some of these results are doubtful; see the notes after them.", "structure": {"cell": {"a": 5.289, "c": 17.948}, "sites": [["Rb", "4e", 0, 0, 0.1495], ["K", "4c", 0, 0.5, 0], ["O", "2a", 0, 0, 0], ["I", "4e", 0, 0, 0.3583]], "relaxed_in": "r²SCAN+rVV10", "starting_structure": "a calculated one, made by putting other elements into a structure from the Materials Project or the Crystallography Open Database and relaxing it with the learned potential PET-OMat"}, "values": {"host_band_gap_eV": 2.44, "stable_charges": [1, 0, -1], "transition_levels": [{"charges": "+1/0", "above_valence_band_eV": 1.22, "below_conduction_band_eV": 1.22}, {"charges": "0/-1", "above_valence_band_eV": 2.35, "below_conduction_band_eV": 0.09}]}, "ground_state": {"method": "r²SCAN+rVV10", "program": "our DFT code", "energy_above_hull_meV_per_atom": 0, "magnetic_order": "none"}, "notes_on_the_results": {"notes": ["As the Fermi level rises through the gap, the defect's charge goes from +1 to 0, then −1. (+1/0) lies 1.22 eV above the valence-band top and 1.22 eV below the conduction-band bottom. (0/−1) lies 2.35 eV above the valence-band top and 0.09 eV below the conduction-band bottom.", "Counting from the valence-band top, the study from r²SCAN+rVV10's energies, in the same gap, has (+1/0) at 1.09 eV; (0/−1) at 2.35 eV.", "At a charge of +1, its 4 nearest K (at first 3.67 Å away) move about 0.15 Å outwards, and its 5 nearest Rb (at first 3.74 Å away) move about 0.1 Å outwards. At a charge of 0, with one unpaired electron, its 4 nearest K (at first 3.67 Å away) move by under 0.05 Å on average, and its 5 nearest Rb (at first 3.74 Å away) move about 0.05 Å inwards. At a charge of −1, its 4 nearest K (at first 3.67 Å away) move about 0.05 Å inwards, and its 5 nearest Rb (at first 3.74 Å away) move about 0.1 Å inwards.", "The level (0/−1) lies so near the conduction-band bottom that the charge −1 may not be stable. HSE06 often makes so wide a gap too narrow, by a few tenths of an eV or, in the widest, by over 2 eV, so levels may lie further from one edge or both than is given, and one just inside the true gap may be missed."]}, "run_times": {"this_property": ["Our DFT code, r²SCAN single point, 2 runs (7 atoms): 6 s (147 k-points) and 7 s (36 k-points) on 4 vCPUs.", "Our DFT code, r²SCAN single point with band energies, 3 runs (7 atoms): from 5 s (36 k-points, bands at 4 k-points) to 11 s (72 k-points, bands at 4 k-points) on 4 vCPUs, summing to 27 s.", "Our DFT code, HSE06 single point (7 atoms, 75 k-points): 34 s on 16 vCPUs (Intel Xeon).", "Our DFT code, r²SCAN DFPT Γ-point phonons, permittivity and Born charges with their ground state (7 atoms, 75 k-points, further k-points of its own for the field's response): 29 s on 16 vCPUs (Intel Xeon).", "pydefect, finite-size charge corrections, 7 runs: 2 to 4 s each on 4 vCPUs, summing to 20 s.", "Its runs, timed or not, include those on the perfect crystal, and the semilocal search for the defect's structures."]}}